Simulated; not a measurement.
{"formula": "Ge3O4", "space_group": "P4_2/mbc", "property": "surface energy and band edges", "of": {"face": "(1 0 0)", "termination": "Ge (out of GeO2), with 2 O (out of GeO2) at 1.32 Å and Ge at 1.48 Å beneath it as cut"}, "method": {"name": "r²SCAN on a slab, with HSE06 for the band edges that are marked so", "program": "dft", "known_error": "In our tests on ten faces, ionisation energies were on average 0.4 eV off in HSE06 and 0.8 in r²SCAN, and up to 1.1 and 1.7 too low (MgO), and seven faces' affinities 0.3 and 0.4 eV off on average, and up to 0.9 and 1.2; the surface energy is untested."}, "notes": ["The cut isn't flat, but goes round some atoms.", "The cut breaks 8.8 Ge–O (2.04 Å) bonds per nm², for the two new faces together.", "The slab is bare and stoichiometric. A learned potential (PET-OMat) chose its cut and starting positions, from which r²SCAN relaxed it, with its middle held. A reconstruction may have been missed.", "The remaining notes are on the crystal's structure and ground state.", "The gap in r²SCAN is typically 20 to 30% too narrow, by our tests."], "caution": "The crystal's structure or ground state is in some doubt; see the notes after the results.", "structure": {"cell": {"a": 8.042, "c": 5.641}, "sites": [["Ge", "4d", 0, 0.5, 0.25], ["Ge", "8h", 0.1479, 0.1674, 0], ["O", "8g", 0.3318, 0.8318, 0.25], ["O", "8h", 0.1023, 0.6203, 0]], "relaxed_in": "r²SCAN", "starting_structure": "a guess, made by putting other elements into another crystal's structure, and relaxing or resizing it with learned potentials", "slab": {"atoms": 84, "thickness_A": 24.1, "surface_cell": {"a": 5.64, "b": 8.04, "gamma": 90.0}}}, "values": {"surface_energy_J_per_m2": 0.3, "ionisation_energy_eV": 4.95, "electron_affinity_eV": 2.43, "ionisation_energy_hse06_eV": 5.24, "electron_affinity_hse06_eV": 2.06, "gap_at_face_eV": 2.52, "tensile_surface_stress_averaged_over_directions_N_per_m": -0.2, "outer_atoms_move_out_from_slab_middle_A": {"Ge": -0.2}}, "ground_state": {"method": "r²SCAN", "program": "dft", "energy_above_hull_meV_per_atom": 100, "magnetic_order": "none"}, "notes_on_the_results": {"notes": ["Relaxing forms new Ge–O bonds of 1.97 Å in place of severed ones.", "The remaining notes are on the crystal's structure and ground state.", "Learned potentials relaxed some other structures of this formula and put them higher, and DFT didn't calculate them, so one may still be lower."]}, "run_times": {"this_property": ["The learned potential PET-OMat, first guess at the structure, which DFT may not use (28 atoms): 15 s on 4 vCPUs (Intel Xeon).", "The learned potential PET-OMat, screening and relaxations of candidate slabs, 4 runs: from 71 s (at most 128 atoms, 1 face) to 5.0 min (at most 128 atoms, 9 faces) on 16 vCPUs (Intel Xeon), summing to 14 min.", "r²SCAN relaxation in a fixed cell, 6 runs (cell with vacuum): from 25 s (56 atoms, 6 k-points, 7 steps) to 5.4 min (140 atoms, 8 k-points, 12 steps) on 16 vCPUs (Intel Xeon), summing to 12 min.", "r²SCAN single point, 9 runs: from 14 s (56 atoms, 8 k-points, cell with vacuum) to 9.5 min (140 atoms, 40 k-points, cell with vacuum) on 16 vCPUs, summing to 20 min.", "r²SCAN single point, 6 runs: from 16 s (28 atoms, 36 k-points) to 49 s (56 atoms, 6 k-points, cell with vacuum) on 4 vCPUs (Intel Xeon), summing to 3.0 min.", "r²SCAN single point with band energies, 3 runs (cell with vacuum): from 1.7 min (84 atoms, 8 k-points, bands at 18 k-points) to 11 min (140 atoms, 10 k-points, bands at 22 k-points) on 16 vCPUs (Intel Xeon), summing to 15 min.", "r²SCAN single point with band energies (28 atoms, 36 k-points, bands at 1 k-point): 13 s on 4 vCPUs (Intel Xeon).", "HSE06 single point with band energies (28 atoms, 36 k-points, bands at 1 k-point): 38 s on 16 vCPUs (AMD EPYC).", "HSE06 single point, 2 runs (56 atoms, 6 k-points, cell with vacuum): 2.0 to 3.0 min each on 16 vCPUs (Intel Xeon).", "Together these used 18 vCPU-hours.", "These runs were for 4 cuts of its faces together."]}}